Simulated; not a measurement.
{"formula": "Sn5SbTe4", "space_group": "I4/mmm", "property": "electric field gradients and quadrupole couplings", "method": {"name": "r²SCAN+rVV10", "program": "dft", "known_error": "In our tests on 74 crystals, 83 quadrupole couplings of various elements lay typically 10% from the measured ones, and within 25% four times in five, though small ones can be far off."}, "notes": ["The gradients are for atoms at rest. Vzz is the tensor's principal value of largest size. A coupling is the size of eQVzz/h, for the isotope's tabulated quadrupole moment Q (Stone, IAEA, INDC(NDS)-0833, 2021). A site's number counts its element's sites in the structure's order.", "Spin–orbit coupling is left out, which can move the gradients at and beside Sn, Sb and Te. In our tests it moved some heavy elements' by next to nothing, and Bi's in Bi₂Se₃ by over half."], "caution": "Some of these results are doubtful; see the notes after them.", "values": {"sites": {"Sn1": {"Vzz_1e21_V_per_m2": 12.4, "asymmetry": 0.0}, "Sn2": {"Vzz_1e21_V_per_m2": 0.64, "asymmetry": 0.0}, "Sn3": {"Vzz_1e21_V_per_m2": -5.73, "asymmetry": 0.0}, "Sb": {"Vzz_1e21_V_per_m2": -10.2, "asymmetry": 0.0, "Vzz_axis": "along c (towards a neighbouring Sn)", "isotope": "121Sb", "quadrupole_coupling_size_MHz": 134, "highest_NQR_line_MHz": 40.2}, "Te1": {"Vzz_1e21_V_per_m2": -3.84, "asymmetry": 0.0}, "Te2": {"Vzz_1e21_V_per_m2": -1.23, "asymmetry": 0.0}}}, "structure": {"cell": {"a": 4.423, "c": 31.597}, "sites": [["Sn", "2a", 0, 0, 0], ["Sn", "4e", 0, 0, 0.2011], ["Sn", "4e", 0, 0, 0.4031], ["Sb", "2b", 0, 0, 0.5], ["Te", "4e", 0, 0, 0.0995], ["Te", "4e", 0, 0, 0.3003]], "relaxed_in": "r²SCAN+rVV10", "starting_structure": "a calculated one from the Alexandria database"}, "ground_state": {"method": "r²SCAN+rVV10", "program": "dft", "energy_above_hull_meV_per_atom": 17, "magnetic_order": "none"}, "notes_on_the_results": {"notes": ["At Sb, a coarser mesh of k-points changes the gradient by 7%.", "By Löwdin's projections, Sb's p orbital along the axis of Vzz holds 1.18 electrons, and the two across it 1.11 each on average. These counts move charge from anions to cations, so they compare only between sites with like neighbours, and to about 0.03 electron. In our tests an imbalance of under 0.2 electron followed the gradient poorly.", "At Sn1, Sn2, Sn3, Te1 and Te2, a coarser mesh of k-points may change the gradient by up to a quarter, or by 0.04 × 10²¹ V/m² where it is small."]}, "run_times": {"this_property": ["r²SCAN+rVV10 single point with electric field gradients, 2 runs (10 atoms): 10 s (675 k-points) and 22 s (1,323 k-points) on 16 vCPUs (AMD EPYC).", "r²SCAN+rVV10 single point (10 atoms, 288 k-points): 37 s on 4 vCPUs (AMD EPYC).", "Together these used 11 vCPU-minutes."]}}